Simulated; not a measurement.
{"formula": "CuCo2F9", "space_group": "C2", "property": "lattice thermal conductivity", "of": {"temperature_K": 300}, "method": {"name": "harmonic phonons by finite displacements in r²SCAN+U", "program": "Our DFT code for the forces and phonopy 4.13 for the interpolation, with our own scripts for the force constants and sums", "known_error": "In our tests of r²SCAN, 11 of 136 crystals with a measured structure had an imaginary mode, and in 7 crystals whose lowest mode was at 20i to 73i cm⁻¹, VASP's lay within 9 cm⁻¹ of it."}, "notes": ["Wavevectors q are in the reciprocal axes of the conventional cell.", "The remaining notes are on the crystal's structure and ground state.", "r²SCAN+U can choose the wrong magnetic order, or give one to a crystal that really has none.", "With a U, an order of the d orbitals can distort a crystal far more than it really does."], "caution": "Some of these results are doubtful; see the notes after them.", "structure": {"cell": {"a": 9.275, "b": 5.334, "c": 6.532, "beta": 90.34}, "sites": [["Cu", "2a", 0, 0, 0], ["Co", "4c", 0.1668, 0.5039, 0.3307], ["F", "2b", 0, 0.5164, 0.5], ["F", "4c", 0.0848, 0.2424, 0.1677], ["F", "4c", 0.0867, 0.743, 0.1614], ["F", "4c", 0.1623, 0.9957, 0.832], ["F", "4c", 0.2493, 0.2785, 0.508]], "relaxed_in": "r²SCAN+U (U = 2.3 eV on Co)", "starting_structure": "a calculated one, made by putting other elements into a structure from the Materials Project or the Crystallography Open Database and relaxing it with the learned potential PET-OMat"}, "values": {"conductivity_W_per_m_K": null}, "ground_state": {"method": "r²SCAN+U", "program": "our DFT code", "energy_above_hull_meV_per_atom": 25, "magnetic_order": "antiferromagnetic"}, "notes_on_the_results": {"notes": ["No conductivity was calculated, since the Boltzmann equation needs every phonon to be real.", "There are imaginary modes at 3 of the 6 wavevectors that were calculated. The lowest calculated mode is 70i cm⁻¹ at q = (0, 0, 1/2). It has 100% of its kinetic energy on F. F moves furthest. So the crystal would distort at 0 K, unless zero-point motion prevents it. Heat can make such a structure stable, which harmonic phonons can't show.", "Its d or f orbitals are ordered, and how its modes split depends on which of their states the search found.", "The remaining notes are on the crystal's structure and ground state.", "The crystal's relaxation began in space group P-3m1 with 12 atoms in the primitive cell, and didn't keep that symmetry.", "The crystal has moments on Cu, which has no U, and in our tests on such compounds the gap in r²SCAN+U was typically a third of HSE06's."]}, "run_times": {"this_property": ["Our DFT code, r²SCAN+U single point, 169 runs (spin-polarised): from 29 s (24 atoms, 72 k-points) to 1.9 min (48 atoms, 36 k-points) on 16 vCPUs, summing to 3.2 h.", "Our DFT code, PBEsol+U single point, 4 runs (24 atoms, spin-polarised): from 14 s (16 k-points, light settings) to 26 s (30 k-points) on 4 vCPUs (AMD EPYC), summing to 82 s.", "Our DFT code, PBEsol+U single point, 2 runs (24 atoms, spin-polarised): 26 s (128 k-points) and 29 s (120 k-points) on 16 vCPUs (AMD EPYC).", "Our DFT code, PBEsol+U search for the lowest filling of the orbitals, 2 runs (24 atoms, 9 k-points, spin-polarised, light settings): 16 to 92 s each on 4 vCPUs (AMD EPYC).", "Our DFT code, PBEsol+U relaxation, 2 runs (24 atoms, spin-polarised): 20 s (30 k-points, 7 steps) and 24 s (72 k-points, 2 steps) on 16 vCPUs (AMD EPYC).", "Our DFT code, PBEsol+U single point with band energies, 2 runs (24 atoms, 120 k-points, spin-polarised): 38 s (bands at 49 k-points) and 55 s (bands at 106 k-points) on 16 vCPUs (AMD EPYC).", "Our DFT code, PBEsol+U DFPT permittivity and Born charges with their ground state (24 atoms, 72 k-points, 256-point k-mesh for the field's response in a reduced basis, spin-polarised): 11 min on 32 vCPUs (AMD EPYC).", "phonopy, phonon spectrum and thermal properties from given force constants (12 atoms): 13 s on 4 vCPUs (Intel Xeon).", "phonopy, phonon density of states from given force constants (12 atoms): 6 s on 4 vCPUs (Intel Xeon).", "Together these used 58 vCPU-hours."]}}